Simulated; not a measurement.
{"formula": "CuGa2AsSe2", "space_group": "I-4m2", "property": "relaxed structure and formation energy", "method": {"name": "r²SCAN", "program": "dft", "known_error": "On compounds other than oxides and halides in our tests, it missed measured formation enthalpies by 0.06 eV per atom and volumes by 1.6% on average. Its competing phases and elements may have used any of our builds. Put on one zero, their energies agreed within 0.13 meV per atom in nine of ten, but about one magnetic run in fifty ended in another state."}, "notes": ["A learned potential took the relaxation's first steps, and DFT finished it. No distortion of lower symmetry was looked for, except any that an order of spins or orbitals brings, so the crystal may be unstable against one.", "The hull is built from a list of measured and predicted phases of these elements, in the same method. Most of those were relaxed by a learned potential and then loosely by DFT, which in a few left the potential's cell as it was.", "In our tests the cohesive energies of 22 transition metals missed by 0.4 eV per atom on average, and a compound carries its elements' errors in proportion.", "Our list of phases has no other structure of this formula, so none was compared.", "r²SCAN puts Cu's and Ag's filled d levels too high, so such a compound's gap is typically 0.6 to 1.1 eV too narrow, and can close."], "caution": "Some of these results are doubtful; see the notes after them.", "structure": {"cell": {"a": 3.963, "c": 16.921}, "sites": [["Cu", "2a", 0, 0, 0], ["Ga", "4e", 0, 0, 0.3337], ["As", "2c", 0, 0.5, 0.25], ["Se", "4f", 0, 0.5, 0.5803]], "relaxed_in": "r²SCAN", "before_relaxation": {"source": "a calculated one, made by putting other elements into a structure from the Materials Project or the Crystallography Open Database and relaxing it with the learned potential PET-OMat", "space_group": "I-4m2", "cell": {"a": 4.035, "c": 16.961}, "sites": [["Cu", "2a", 0, 0, 0], ["Ga", "4e", 0, 0, 0.3343], ["As", "2c", 0, 0.5, 0.25], ["Se", "4f", 0, 0.5, 0.5789]]}}, "values": {"formation_energy_eV_per_atom": -0.522, "energy_above_hull_meV_per_atom": 12, "cohesive_energy_eV_per_atom": 3.44, "band_gap_eV": 0.19, "gap_is_direct": true, "least_direct_gap_eV": 0.19, "density_g_per_cm3": 5.45, "volume_Å3_per_atom": 22.15, "magnetic_order": "none", "dimensions_of_bonding": 3, "is_polar": false, "nearest_neighbours_Å": {"Cu–Se": 2.4, "Ga–As": 2.44}, "neighbours": {"Cu": "4 Se at 2.40 Å [CuSe₄ tetrahedron]", "Ga": "2 As at 2.44 Å and 2 Se at 2.46 Å [GaAs₂Se₂ tetrahedron]", "As": "4 Ga at 2.44 Å", "Se": "2 Cu at 2.40 Å and 2 Ga at 2.46 Å"}, "shortest_distances_of_other_pairs_Å": {"Cu–Cu": 3.96, "Ga–Ga": 3.96, "Cu–Ga": 3.97}, "lowest_mixture_of_other_formulas": [{"formula": "CuGaSe2", "space_group": "I-42d", "share_of_atoms": 0.667, "formation_energy_eV_per_atom": -0.575, "structure_is_from": "the Materials Project"}, {"formula": "GaAs", "space_group": "F-43m", "share_of_atoms": 0.333, "formation_energy_eV_per_atom": -0.454, "structure_is_from": "the Materials Project"}], "energy_above_that_mixture_meV_per_atom": 12}, "notes_on_the_results": {"notes": ["With a gap as narrow as this crystal's, r²SCAN can put the wrong valley lowest, as it does in Ge.", "Through its 4 Se, Cu shares corners with 4 Cu (Cu–Se–Cu 111°) and 8 Ga. Through its 2 As and 2 Se, Ga shares corners with 4 Cu and 8 Ga (Ga–Se/As–Ga 107 to 110°).", "The formation energy is relative to fcc Cu, α-Ga, black As (not its usual form) and trigonal Se.", "No moments survive from a start with parallel spins.", "The band gap is direct, at Γ."]}, "run_times": {"relaxation_and_ground_state": ["The learned potential PET-MAD, first guess at the structure, which DFT may not use (6 atoms): 12 s on 4 vCPUs (AMD EPYC).", "r²SCAN single point, 5 runs (6 atoms): from 7 s (100 k-points, light settings) to 27 s (512 k-points) on 4 vCPUs, summing to 69 s.", "r²SCAN relaxation (6 atoms, 128 k-points, 5 steps): 14 s on 4 vCPUs (Intel Xeon 6975P-C).", "r²SCAN single point with band energies, 3 runs (6 atoms, 243 k-points): from 9 s (bands at 3 k-points) to 14 s (bands at 87 k-points) on 4 vCPUs (Intel Xeon 6975P-C), summing to 34 s.", "Together these used 8.6 vCPU-minutes."]}}